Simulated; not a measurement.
{"material": "monolayer InSe on Ru(11-20)", "family": "contacts to monolayer semiconductors", "design": {"channel": "InSe", "contact": "Ru", "face": "(11-20)"}, "system": "monolayer InSe on Ru(11-20)", "channel": "InSe", "contact": "Ru", "contact_structure": "hcp", "contact_face": "(11-20)", "method": "One unstrained sheet on a slab of the contact, relaxed in r²SCAN+rVV10 by our DFT code, with 0.1 eV of Gaussian smearing, from a structure that the learned potential PET-MAD had chosen and relaxed. The free sheet's HSE06 band edges, with spin–orbit shifts from r²SCAN in VASP, are placed by the electrostatic potential at the sheet's innermost atoms. The values are the cells' weighted mean.", "check_against_measurements": {"summary": "Against published spectra of 18 monolayers on clean conductors (such as those of Bruix et al.), hole barriers were 0.20 eV off (root mean square, and 0.64 at worst), and the change from one channel to another 0.13 eV off, while three monolayer transistors' electron barriers (Xing et al. and Liu et al.) were 0.16 to 0.63 eV under the calculated ones. The change from one contact to another is much less sure: in those spectra it was 0.23 eV off, no better than predicting no change (0.20), and in devices, mostly of thicker flakes that were calculated as one sheet, it was 0.34 eV off against 0.42, a gain that rests on one laboratory's series, with only 5 of 14 large calculated changes measured at half their size or more. One more measured contact gave no result, as its relaxation didn't settle. A later comparison, with one spectrum each of MoSSe, WSSe, PtTe₂, phosphorene, arsenene and PbI₂ (such as that of Sakano et al.), was worse: their hole barriers were 0.38 eV off (0.73 for phosphorene), and a change of channel 0.41 eV, against 0.73 for predicting none. Beyond those, only the dichalcogenides of Mo and W, PtSe₂, InSe and GaSe were compared. The other properties, the metallic compounds and most of the other contacts weren't.", "properties": {"electron barrier": {"bar": "missed, with an error of 0.23 eV in a change of contact in spectra, against 0.20 for predicting no change, though it met the bar in devices and, over all the spectra, for a change of channel", "least_change_taken_as_resolved": "0.45 eV"}, "hole barrier": {"bar": "missed, with an error of 0.23 eV in a change of contact in spectra, against 0.20 for predicting no change, though it met the bar in devices and, over all the spectra, for a change of channel", "least_change_taken_as_resolved": "0.45 eV"}}, "failed": {"a barrier's change between two contacts, against spectra": "an error in a change of 0.23 eV, against a bar of 0.40 and 0.20 for predicting no change, though it beat that against devices"}}, "limits": "This is an ideal, clean and static contact to an undoped sheet, unlike a metal that is evaporated straight onto one. The free sheet's edges are moved rigidly, which leaves out the contact's screening of the gap and the mixing of their states. Barriers read from transistors can be far lower. Only pure Fe, Co and Ni have spin, and no charge density wave is looked for, though a contact's free top layer can relax into one. The sheet can shift one thin slab's work function by up to about 0.3 eV.", "caution": "Some of these results are doubtful; see the notes after them.", "definitions": "The electron barrier is the sheet's conduction edge less the Fermi level, and the hole barrier the Fermi level less its valence edge. The spacing is between the two facing planes of atoms. The work of separation parts the two without letting either relax.", "free_sheet": {"structure": "GaSe type", "lattice_A": [4.007, 4.007], "ionisation_energy_eV": 6.473, "electron_affinity_eV": 4.061}, "values": {"electron_barrier_eV": 0.987, "hole_barrier_eV": 1.425, "work_function_of_slab_underside_eV": 4.468, "vacuum_level_change_on_adding_sheet_eV": 0.588, "rigid_work_of_separation_J_per_m2": 4.047, "spacing_between_outer_planes_A": 1.623}, "cells": [{"contact_thickness": "6 planes", "contact_strains": [0.0374, 0.0124], "area_A2": 166.87, "weight": 0.5, "values": {"electron_barrier_eV": 1.014, "hole_barrier_eV": 1.398, "work_function_of_slab_underside_eV": 4.527, "vacuum_level_change_on_adding_sheet_eV": 0.571, "rigid_work_of_separation_J_per_m2": 4.021, "spacing_between_outer_planes_A": 1.593}, "largest_force_eV_per_A": 0.068, "structure_from_learned_potential": {"cell_A": [[-2.004, 10.411, 0.0], [-16.029, 0.0, 0.0], [0.0, 0.0, 28.478]], "symbols": ["In", "In", "Se", "Se", "In", "In", "Se", "Se", "In", "In", "Se", "Se", "In", "In", "Se", "Se", "In", "In", "Se", "Se", "In", "In", "Se", "Se", "In", "In", "Se", "Se", "In", "In", "Se", "Se", "In", "In", "Se", "Se", "In", "In", "Se", "Se", "In", "In", "Se", "Se", "In", "In", "Se", "Se", "Ru", "Ru", "Ru", "Ru", "Ru", "Ru", "Ru", "Ru", "Ru", "Ru", "Ru", "Ru", "Ru", "Ru", "Ru", "Ru", "Ru", "Ru", "Ru", "Ru", "Ru", "Ru", "Ru", "Ru", "Ru", "Ru", "Ru", "Ru", "Ru", "Ru", "Ru", "Ru", "Ru", "Ru", "Ru", "Ru", "Ru", "Ru", "Ru", "Ru", "Ru", "Ru", "Ru", "Ru", "Ru", "Ru", "Ru", "Ru", "Ru", "Ru", "Ru", "Ru", "Ru", "Ru", "Ru", "Ru", "Ru", "Ru", "Ru", "Ru", "Ru", "Ru", "Ru", "Ru", "Ru", "Ru", "Ru", "Ru", "Ru", "Ru", "Ru", "Ru", "Ru", "Ru", "Ru", "Ru", "Ru", "Ru", "Ru", "Ru", "Ru", "Ru", "Ru", "Ru", "Ru", "Ru", "Ru", "Ru", "Ru", "Ru", "Ru", "Ru", "Ru", "Ru", "Ru", "Ru"], "positions_A": [[-13.611, 7.822, 19.586], [-13.938, 8.495, 16.865], [-13.217, 10.25, 20.634], [-14.173, 11.049, 14.478], [-15.506, 11.269, 19.775], [-15.003, 11.627, 17.043], [-15.314, 13.774, 20.603], [-16.144, 15.0, 14.651], [-17.625, 14.868, 19.801], [-17.504, 16.04, 17.121], [-17.415, 17.173, 21.177], [-18.041, 18.297, 15.19], [-9.453, 7.593, 18.47], [-9.598, 6.701, 15.731], [-9.488, 9.872, 19.841], [-9.48, 9.756, 14.617], [-11.533, 11.139, 18.766], [-11.862, 10.72, 15.972], [-11.308, 13.639, 19.518], [-11.022, 13.483, 15.098], [-13.628, 14.704, 18.737], [-13.544, 14.155, 15.918], [-13.354, 16.968, 20.064], [-14.162, 17.714, 15.033], [-5.175, 7.799, 19.53], [-3.116, 7.622, 17.623], [-5.568, 10.231, 20.614], [-4.546, 10.476, 16.09], [-7.372, 11.197, 18.914], [-7.217, 10.574, 16.155], [-7.72, 13.488, 20.207], [-6.317, 12.984, 15.017], [-9.135, 14.859, 18.374], [-8.97, 15.283, 15.469], [-9.484, 16.97, 19.939], [-8.762, 18.282, 15.561], [-1.588, 7.763, 20.058], [-2.917, 8.542, 15.0], [-1.422, 10.224, 21.197], [-1.214, 11.563, 15.492], [-3.359, 11.51, 19.931], [-3.059, 12.34, 17.245], [-3.445, 13.72, 21.376], [-3.404, 14.523, 15.739], [-5.436, 14.871, 20.042], [-5.656, 15.086, 17.176], [-5.645, 17.07, 21.478], [-6.172, 16.294, 14.547], [-5.454, 7.814, 13.491], [-2.671, 3.782, 13.553], [-0.01, 0.094, 13.41], [-11.722, 9.128, 13.504], [-9.029, 5.123, 13.579], [-6.124, 1.29, 13.605], [-15.34, 6.408, 13.414], [-12.504, 2.703, 13.407], [-4.679, 10.448, 13.546], [-1.934, 6.418, 13.439], [-15.223, 2.644, 13.498], [-8.874, 1.308, 13.484], [-8.199, 7.798, 13.522], [-5.404, 3.994, 13.444], [-14.535, 8.956, 13.449], [-11.808, 5.269, 13.598], [-6.842, 9.781, 12.213], [-4.179, 5.913, 12.095], [-1.377, 1.943, 12.198], [-11.124, 0.655, 12.222], [-10.419, 7.154, 12.215], [-7.615, 3.286, 12.196], [-16.723, 8.483, 12.154], [-13.937, 4.583, 12.116], [-4.009, 1.918, 12.163], [-3.291, 8.49, 12.192], [-16.578, 4.49, 12.157], [-10.276, 3.238, 12.194], [-9.481, 9.749, 12.152], [-6.848, 5.857, 12.227], [-13.812, 0.634, 12.181], [-13.046, 7.168, 12.187], [-6.261, 1.301, 10.858], [-5.51, 7.808, 10.858], [-2.755, 3.904, 10.858], [-12.522, 2.603, 10.858], [-11.771, 9.11, 10.858], [-9.016, 5.205, 10.858], [-18.032, 10.411, 10.858], [-15.277, 6.507, 10.858], [-5.426, 3.904, 10.858], [-4.675, 10.411, 10.858], [-1.92, 6.507, 10.858], [-11.688, 5.205, 10.858], [-8.933, 1.301, 10.858], [-8.181, 7.808, 10.858], [-15.194, 2.603, 10.858], [-14.442, 9.11, 10.858], [-7.639, 3.253, 9.533], [-6.887, 9.76, 9.533], [-4.132, 5.856, 9.533], [-13.9, 4.555, 9.533], [-11.145, 0.651, 9.533], [-10.394, 7.157, 9.533], [-1.378, 1.952, 9.533], [-16.655, 8.459, 9.533], [-6.804, 5.856, 9.533], [-4.049, 1.952, 9.533], [-3.298, 8.459, 9.533], [-13.065, 7.157, 9.533], [-10.31, 3.253, 9.533], [-9.559, 9.76, 9.533], [-16.571, 4.555, 9.533], [-13.816, 0.651, 9.533], [-9.016, 5.205, 8.172], [-6.261, 1.301, 8.172], [-5.51, 7.808, 8.172], [-15.277, 6.507, 8.172], [-12.522, 2.603, 8.172], [-11.771, 9.11, 8.172], [-2.755, 3.904, 8.172], [-18.032, 10.411, 8.172], [-8.181, 7.808, 8.172], [-5.426, 3.904, 8.172], [-4.675, 10.411, 8.172], [-14.442, 9.11, 8.172], [-11.688, 5.205, 8.172], [-8.933, 1.301, 8.172], [-1.92, 6.507, 8.172], [-15.194, 2.603, 8.172], [-10.394, 7.157, 7.0], [-7.639, 3.253, 7.0], [-6.887, 9.76, 7.0], [-16.655, 8.459, 7.0], [-13.9, 4.555, 7.0], [-11.145, 0.651, 7.0], [-4.132, 5.856, 7.0], [-1.378, 1.952, 7.0], [-9.559, 9.76, 7.0], [-6.804, 5.856, 7.0], [-4.049, 1.952, 7.0], [-13.816, 0.651, 7.0], [-13.065, 7.157, 7.0], [-10.31, 3.253, 7.0], [-3.298, 8.459, 7.0], [-16.571, 4.555, 7.0]]}, "structure_after_dft": {"cell_A": [[-2.004, 10.411, 0.0], [-16.029, 0.0, 0.0], [0.0, 0.0, 28.478]], "symbols": ["In", "In", "Se", "Se", "In", "In", "Se", "Se", "In", "In", "Se", "Se", "In", "In", "Se", "Se", "In", "In", "Se", "Se", "In", "In", "Se", "Se", "In", "In", "Se", "Se", "In", "In", "Se", "Se", "In", "In", "Se", "Se", "In", "In", "Se", "Se", "In", "In", "Se", "Se", "In", "In", "Se", "Se", "Ru", "Ru", "Ru", "Ru", "Ru", "Ru", "Ru", "Ru", "Ru", "Ru", "Ru", "Ru", "Ru", "Ru", "Ru", "Ru", "Ru", "Ru", "Ru", "Ru", "Ru", "Ru", "Ru", "Ru", "Ru", "Ru", "Ru", "Ru", "Ru", "Ru", "Ru", "Ru", "Ru", "Ru", "Ru", "Ru", "Ru", "Ru", "Ru", "Ru", "Ru", "Ru", "Ru", "Ru", "Ru", "Ru", "Ru", "Ru", "Ru", "Ru", "Ru", "Ru", "Ru", "Ru", "Ru", "Ru", "Ru", "Ru", "Ru", "Ru", "Ru", "Ru", "Ru", "Ru", "Ru", "Ru", "Ru", "Ru", "Ru", "Ru", "Ru", "Ru", "Ru", "Ru", "Ru", "Ru", "Ru", "Ru", "Ru", "Ru", "Ru", "Ru", "Ru", "Ru", "Ru", "Ru", "Ru", "Ru", "Ru", "Ru", "Ru", "Ru", "Ru", "Ru", "Ru", "Ru"], "positions_A": [[-13.394, 8.236, 19.009], [-13.966, 8.146, 16.169], [-13.039, 10.429, 20.459], [-13.613, 11.08, 14.592], [-15.236, 11.561, 19.55], [-14.909, 12.216, 16.828], [-15.05, 14.032, 20.461], [-16.049, 14.986, 14.627], [-17.332, 15.05, 19.568], [-17.396, 16.203, 16.93], [-17.093, 17.474, 20.725], [-18.596, 18.787, 14.64], [-9.182, 7.874, 18.524], [-9.259, 6.77, 15.905], [-9.172, 10.168, 19.881], [-9.401, 9.752, 14.612], [-11.208, 11.44, 18.846], [-11.543, 10.377, 16.238], [-11.098, 13.931, 19.547], [-10.816, 13.392, 15.222], [-13.363, 15.02, 18.605], [-13.202, 14.377, 15.824], [-13.277, 17.322, 19.879], [-13.76, 17.548, 15.061], [-5.001, 8.066, 19.528], [-2.935, 7.992, 17.648], [-5.378, 10.513, 20.554], [-4.337, 10.905, 16.11], [-7.11, 11.386, 18.697], [-6.976, 10.815, 15.9], [-7.386, 13.716, 20.011], [-6.274, 13.471, 15.497], [-8.963, 15.128, 18.347], [-8.928, 15.331, 15.461], [-9.254, 17.196, 20.012], [-8.675, 18.478, 15.61], [-1.348, 8.072, 19.938], [-3.381, 8.632, 15.028], [-1.129, 10.515, 21.019], [-1.109, 11.648, 15.515], [-3.171, 11.744, 19.864], [-2.774, 12.775, 17.275], [-3.146, 14.03, 21.228], [-3.299, 14.867, 15.632], [-5.18, 15.199, 20.033], [-5.433, 15.465, 17.19], [-5.348, 17.382, 21.44], [-6.202, 16.376, 14.544], [-5.482, 7.824, 13.49], [-2.638, 3.707, 13.619], [0.042, 0.001, 13.498], [-11.715, 9.075, 13.568], [-9.026, 5.101, 13.642], [-6.232, 1.28, 13.523], [-15.245, 6.446, 13.504], [-12.485, 2.61, 13.521], [-4.8, 10.622, 13.627], [-1.888, 6.431, 13.494], [-15.218, 2.636, 13.512], [-9.02, 1.286, 13.551], [-8.178, 7.827, 13.554], [-5.351, 3.95, 13.522], [-14.453, 9.057, 13.563], [-11.782, 5.219, 13.535], [-6.854, 9.825, 12.214], [-4.167, 5.907, 12.123], [-1.392, 1.931, 12.222], [-11.183, 0.677, 12.155], [-10.401, 7.133, 12.238], [-7.636, 3.249, 12.264], [-16.686, 8.487, 12.166], [-13.951, 4.585, 12.129], [-4.02, 1.954, 12.17], [-3.281, 8.472, 12.202], [-16.583, 4.47, 12.193], [-10.267, 3.249, 12.218], [-9.504, 9.711, 12.152], [-6.831, 5.811, 12.236], [-13.802, 0.653, 12.205], [-13.036, 7.179, 12.204], [-6.261, 1.301, 10.904], [-5.51, 7.808, 10.904], [-2.755, 3.904, 10.904], [-12.522, 2.603, 10.904], [-11.771, 9.11, 10.904], [-9.016, 5.205, 10.904], [-18.032, 10.411, 10.904], [-15.277, 6.507, 10.904], [-5.426, 3.904, 10.904], [-4.675, 10.411, 10.904], [-1.92, 6.507, 10.904], [-11.688, 5.205, 10.904], [-8.933, 1.301, 10.904], [-8.181, 7.808, 10.904], [-15.194, 2.603, 10.904], [-14.442, 9.11, 10.904], [-7.639, 3.253, 9.574], [-6.887, 9.76, 9.574], [-4.132, 5.856, 9.574], [-13.9, 4.555, 9.574], [-11.145, 0.651, 9.574], [-10.394, 7.157, 9.574], [-1.378, 1.952, 9.574], [-16.655, 8.459, 9.574], [-6.804, 5.856, 9.574], [-4.049, 1.952, 9.574], [-3.298, 8.459, 9.574], [-13.065, 7.157, 9.574], [-10.31, 3.253, 9.574], [-9.559, 9.76, 9.574], [-16.571, 4.555, 9.574], [-13.816, 0.651, 9.574], [-9.016, 5.205, 8.224], [-6.261, 1.301, 8.224], [-5.51, 7.808, 8.224], [-15.277, 6.507, 8.224], [-12.522, 2.603, 8.224], [-11.771, 9.11, 8.224], [-2.755, 3.904, 8.224], [-18.032, 10.411, 8.224], [-8.181, 7.808, 8.224], [-5.426, 3.904, 8.224], [-4.675, 10.411, 8.224], [-14.442, 9.11, 8.224], [-11.688, 5.205, 8.224], [-8.933, 1.301, 8.224], [-1.92, 6.507, 8.224], [-15.194, 2.603, 8.224], [-10.394, 7.157, 7.021], [-7.639, 3.253, 7.021], [-6.887, 9.76, 7.021], [-16.655, 8.459, 7.021], [-13.9, 4.555, 7.021], [-11.145, 0.651, 7.021], [-4.132, 5.856, 7.021], [-1.378, 1.952, 7.021], [-9.559, 9.76, 7.021], [-6.804, 5.856, 7.021], [-4.049, 1.952, 7.021], [-13.816, 0.651, 7.021], [-13.065, 7.157, 7.021], [-10.31, 3.253, 7.021], [-3.298, 8.459, 7.021], [-16.571, 4.555, 7.021]]}}, {"contact_thickness": "7 planes", "contact_strains": [0.0374, 0.0124], "area_A2": 166.87, "weight": 0.5, "values": {"electron_barrier_eV": 0.961, "hole_barrier_eV": 1.451, "work_function_of_slab_underside_eV": 4.409, "vacuum_level_change_on_adding_sheet_eV": 0.605, "rigid_work_of_separation_J_per_m2": 4.073, "spacing_between_outer_planes_A": 1.652}, "largest_force_eV_per_A": 0.011, "structure_from_learned_potential": {"cell_A": [[-2.004, 10.411, 0.0], [-16.029, 0.0, 0.0], [0.0, 0.0, 29.703]], "symbols": ["In", "In", "Se", "Se", "In", "In", "Se", "Se", "In", "In", "Se", "Se", "In", "In", "Se", "Se", "In", "In", "Se", "Se", "In", "In", "Se", "Se", "In", "In", "Se", "Se", "In", "In", "Se", "Se", "In", "In", "Se", "Se", "In", "In", "Se", "Se", "In", "In", "Se", "Se", "In", "In", "Se", "Se", "Ru", "Ru", "Ru", "Ru", "Ru", "Ru", "Ru", "Ru", "Ru", "Ru", "Ru", "Ru", "Ru", "Ru", "Ru", "Ru", "Ru", "Ru", "Ru", "Ru", "Ru", "Ru", "Ru", "Ru", "Ru", "Ru", "Ru", "Ru", "Ru", "Ru", "Ru", "Ru", "Ru", "Ru", "Ru", "Ru", "Ru", "Ru", "Ru", "Ru", "Ru", "Ru", "Ru", "Ru", "Ru", "Ru", "Ru", "Ru", "Ru", "Ru", "Ru", "Ru", "Ru", "Ru", "Ru", "Ru", "Ru", "Ru", "Ru", "Ru", "Ru", "Ru", "Ru", "Ru", "Ru", "Ru", "Ru", "Ru", "Ru", "Ru", "Ru", "Ru", "Ru", "Ru", "Ru", "Ru", "Ru", "Ru", "Ru", "Ru", "Ru", "Ru", "Ru", "Ru", "Ru", "Ru", "Ru", "Ru", "Ru", "Ru", "Ru", "Ru", "Ru", "Ru", "Ru", "Ru", "Ru", "Ru", "Ru", "Ru", "Ru", "Ru", "Ru", "Ru", "Ru", "Ru", "Ru", "Ru", "Ru", "Ru", "Ru", "Ru"], "positions_A": [[-20.488, 6.941, 19.78], [-20.041, 7.274, 16.923], [-20.947, 9.113, 21.276], [-19.476, 9.956, 16.85], [-22.69, 10.234, 19.54], [-22.681, 9.545, 16.661], [-22.842, 12.41, 21.12], [-21.956, 12.487, 15.97], [-24.79, 13.684, 19.838], [-24.916, 13.14, 17.013], [-24.57, 16.074, 20.943], [-24.572, 16.122, 15.979], [-16.642, 7.042, 21.107], [-16.17, 6.63, 18.322], [-16.804, 9.267, 22.574], [-16.6, 8.353, 15.965], [-18.687, 10.496, 21.128], [-17.588, 10.584, 18.575], [-18.951, 12.743, 22.543], [-17.773, 12.852, 17.191], [-20.614, 13.764, 20.747], [-20.222, 13.161, 18.029], [-20.951, 16.189, 21.677], [-20.157, 15.7, 16.921], [-12.675, 7.048, 21.368], [-13.315, 6.725, 18.684], [-12.365, 9.449, 22.376], [-13.253, 8.76, 16.852], [-14.649, 10.449, 21.457], [-14.91, 9.912, 18.697], [-14.574, 12.814, 22.703], [-14.403, 12.238, 17.209], [-16.741, 13.897, 21.557], [-16.391, 14.398, 18.828], [-16.73, 16.33, 22.668], [-15.969, 15.059, 15.838], [-8.778, 6.822, 20.16], [-8.834, 6.971, 17.342], [-8.736, 9.312, 20.991], [-9.599, 9.735, 16.007], [-11.031, 10.484, 20.256], [-11.872, 11.057, 17.46], [-10.486, 12.709, 21.631], [-11.444, 13.852, 16.204], [-12.74, 13.948, 21.164], [-13.194, 14.233, 18.449], [-12.37, 16.36, 22.138], [-13.324, 16.49, 17.074], [-5.598, 7.728, 14.836], [-2.702, 3.939, 14.802], [0.029, -0.044, 14.841], [-11.787, 9.179, 14.82], [-8.915, 5.346, 14.84], [-6.223, 1.202, 14.892], [-15.244, 6.455, 14.781], [-12.525, 2.512, 14.842], [-4.707, 10.435, 14.819], [-1.907, 6.541, 14.805], [-15.17, 2.62, 14.819], [-8.953, 1.402, 14.939], [-8.266, 7.958, 14.899], [-5.442, 3.858, 14.821], [-14.48, 9.082, 14.795], [-11.721, 5.208, 14.828], [-6.878, 9.764, 13.513], [-4.111, 5.864, 13.548], [-1.352, 1.979, 13.537], [-11.154, 0.67, 13.58], [-10.427, 7.17, 13.549], [-7.656, 3.255, 13.524], [-16.703, 8.511, 13.441], [-13.902, 4.56, 13.424], [-4.011, 1.916, 13.468], [-3.326, 8.431, 13.546], [-16.563, 4.529, 13.514], [-10.309, 3.272, 13.551], [-9.541, 9.746, 13.452], [-6.759, 5.796, 13.444], [-13.808, 0.652, 13.538], [-13.034, 7.168, 13.534], [-6.261, 1.301, 12.212], [-5.51, 7.808, 12.212], [-2.755, 3.904, 12.212], [-12.522, 2.603, 12.212], [-11.771, 9.11, 12.212], [-9.016, 5.205, 12.212], [-18.032, 10.411, 12.212], [-15.277, 6.507, 12.212], [-5.426, 3.904, 12.212], [-4.675, 10.411, 12.212], [-1.92, 6.507, 12.212], [-11.688, 5.205, 12.212], [-8.933, 1.301, 12.212], [-8.181, 7.808, 12.212], [-15.194, 2.603, 12.212], [-14.442, 9.11, 12.212], [-7.639, 3.253, 10.869], [-6.887, 9.76, 10.869], [-4.132, 5.856, 10.869], [-13.9, 4.555, 10.869], [-11.145, 0.651, 10.869], [-10.394, 7.157, 10.869], [-1.378, 1.952, 10.869], [-16.655, 8.459, 10.869], [-6.804, 5.856, 10.869], [-4.049, 1.952, 10.869], [-3.298, 8.459, 10.869], [-13.065, 7.157, 10.869], [-10.31, 3.253, 10.869], [-9.559, 9.76, 10.869], [-16.571, 4.555, 10.869], [-13.816, 0.651, 10.869], [-9.016, 5.205, 9.517], [-6.261, 1.301, 9.517], [-5.51, 7.808, 9.517], [-15.277, 6.507, 9.517], [-12.522, 2.603, 9.517], [-11.771, 9.11, 9.517], [-2.755, 3.904, 9.517], [-18.032, 10.411, 9.517], [-8.181, 7.808, 9.517], [-5.426, 3.904, 9.517], [-4.675, 10.411, 9.517], [-14.442, 9.11, 9.517], [-11.688, 5.205, 9.517], [-8.933, 1.301, 9.517], [-1.92, 6.507, 9.517], [-15.194, 2.603, 9.517], [-10.394, 7.157, 8.182], [-7.639, 3.253, 8.182], [-6.887, 9.76, 8.182], [-16.655, 8.459, 8.182], [-13.9, 4.555, 8.182], [-11.145, 0.651, 8.182], [-4.132, 5.856, 8.182], [-1.378, 1.952, 8.182], [-9.559, 9.76, 8.182], [-6.804, 5.856, 8.182], [-4.049, 1.952, 8.182], [-13.816, 0.651, 8.182], [-13.065, 7.157, 8.182], [-10.31, 3.253, 8.182], [-3.298, 8.459, 8.182], [-16.571, 4.555, 8.182], [-11.771, 9.11, 7.0], [-9.016, 5.205, 7.0], [-6.261, 1.301, 7.0], [-18.032, 10.411, 7.0], [-15.277, 6.507, 7.0], [-12.522, 2.603, 7.0], [-5.51, 7.808, 7.0], [-2.755, 3.904, 7.0], [-8.933, 1.301, 7.0], [-8.181, 7.808, 7.0], [-5.426, 3.904, 7.0], [-15.194, 2.603, 7.0], [-14.442, 9.11, 7.0], [-11.688, 5.205, 7.0], [-4.675, 10.411, 7.0], [-1.92, 6.507, 7.0]]}, "structure_after_dft": {"cell_A": [[-2.004, 10.411, 0.0], [-16.029, 0.0, 0.0], [0.0, 0.0, 29.703]], "symbols": ["In", "In", "Se", "Se", "In", "In", "Se", "Se", "In", "In", "Se", "Se", "In", "In", "Se", "Se", "In", "In", "Se", "Se", "In", "In", "Se", "Se", "In", "In", "Se", "Se", "In", "In", "Se", "Se", "In", "In", "Se", "Se", "In", "In", "Se", "Se", "In", "In", "Se", "Se", "In", "In", "Se", "Se", "Ru", "Ru", "Ru", "Ru", "Ru", "Ru", "Ru", "Ru", "Ru", "Ru", "Ru", "Ru", "Ru", "Ru", "Ru", "Ru", "Ru", "Ru", "Ru", "Ru", "Ru", "Ru", "Ru", "Ru", "Ru", "Ru", "Ru", "Ru", "Ru", "Ru", "Ru", "Ru", "Ru", "Ru", "Ru", "Ru", "Ru", "Ru", "Ru", "Ru", "Ru", "Ru", "Ru", "Ru", "Ru", "Ru", "Ru", "Ru", "Ru", "Ru", "Ru", "Ru", "Ru", "Ru", "Ru", "Ru", "Ru", "Ru", "Ru", "Ru", "Ru", "Ru", "Ru", "Ru", "Ru", "Ru", "Ru", "Ru", "Ru", "Ru", "Ru", "Ru", "Ru", "Ru", "Ru", "Ru", "Ru", "Ru", "Ru", "Ru", "Ru", "Ru", "Ru", "Ru", "Ru", "Ru", "Ru", "Ru", "Ru", "Ru", "Ru", "Ru", "Ru", "Ru", "Ru", "Ru", "Ru", "Ru", "Ru", "Ru", "Ru", "Ru", "Ru", "Ru", "Ru", "Ru", "Ru", "Ru", "Ru", "Ru", "Ru", "Ru"], "positions_A": [[-20.495, 6.981, 19.593], [-19.907, 7.38, 16.811], [-20.94, 9.164, 21.099], [-19.574, 10.148, 16.914], [-22.752, 10.257, 19.425], [-22.716, 9.487, 16.63], [-22.983, 12.518, 20.851], [-22.034, 12.465, 15.988], [-24.963, 13.816, 19.588], [-25.273, 13.266, 16.75], [-24.524, 16.101, 20.834], [-24.456, 16.151, 15.99], [-16.526, 7.056, 20.58], [-15.997, 6.222, 17.645], [-16.823, 9.143, 22.335], [-16.68, 8.557, 15.972], [-18.678, 10.516, 20.928], [-17.385, 10.519, 18.439], [-18.998, 12.695, 22.442], [-17.724, 12.899, 17.21], [-20.663, 13.753, 20.646], [-20.184, 12.716, 18.094], [-20.817, 16.238, 21.36], [-20.355, 15.475, 16.961], [-12.682, 7.059, 21.435], [-13.366, 6.751, 18.764], [-12.34, 9.434, 22.482], [-13.298, 8.878, 16.924], [-14.617, 10.438, 21.624], [-14.713, 10.084, 18.861], [-14.612, 12.811, 22.805], [-14.398, 12.36, 17.402], [-16.758, 13.833, 21.539], [-16.125, 14.234, 18.856], [-16.848, 16.323, 22.467], [-15.892, 15.013, 15.873], [-8.743, 6.858, 20.116], [-8.798, 6.81, 17.307], [-8.702, 9.324, 20.987], [-9.622, 9.662, 16.003], [-11.017, 10.468, 20.315], [-11.739, 11.144, 17.555], [-10.45, 12.759, 21.581], [-12.083, 13.86, 15.916], [-12.748, 13.94, 21.301], [-12.972, 14.378, 18.568], [-12.36, 16.405, 22.122], [-13.375, 16.612, 17.126], [-5.581, 7.767, 14.819], [-2.73, 3.919, 14.827], [0.013, 0.014, 14.859], [-11.81, 9.145, 14.854], [-8.932, 5.293, 14.868], [-6.24, 1.194, 14.895], [-15.246, 6.388, 14.912], [-12.435, 2.488, 14.919], [-4.743, 10.429, 14.83], [-1.934, 6.547, 14.904], [-15.129, 2.606, 14.836], [-8.984, 1.427, 14.992], [-8.259, 7.913, 14.894], [-5.444, 3.858, 14.832], [-14.491, 9.079, 14.834], [-11.692, 5.248, 14.857], [-6.912, 9.763, 13.519], [-4.109, 5.867, 13.553], [-1.369, 1.993, 13.538], [-11.152, 0.645, 13.558], [-10.431, 7.179, 13.553], [-7.662, 3.259, 13.545], [-16.705, 8.489, 13.481], [-13.902, 4.581, 13.446], [-4.011, 1.927, 13.474], [-3.32, 8.441, 13.54], [-16.553, 4.52, 13.535], [-10.296, 3.255, 13.467], [-9.558, 9.742, 13.483], [-6.754, 5.81, 13.481], [-13.786, 0.655, 13.556], [-13.062, 7.166, 13.544], [-6.261, 1.301, 12.232], [-5.51, 7.808, 12.232], [-2.755, 3.904, 12.232], [-12.522, 2.603, 12.232], [-11.771, 9.11, 12.232], [-9.016, 5.205, 12.232], [-18.032, 10.411, 12.232], [-15.277, 6.507, 12.232], [-5.426, 3.904, 12.232], [-4.675, 10.411, 12.232], [-1.92, 6.507, 12.232], [-11.688, 5.205, 12.232], [-8.933, 1.301, 12.232], [-8.181, 7.808, 12.232], [-15.194, 2.603, 12.232], [-14.442, 9.11, 12.232], [-7.639, 3.253, 10.898], [-6.887, 9.76, 10.898], [-4.132, 5.856, 10.898], [-13.9, 4.555, 10.898], [-11.145, 0.651, 10.898], [-10.394, 7.157, 10.898], [-1.378, 1.952, 10.898], [-16.655, 8.459, 10.898], [-6.804, 5.856, 10.898], [-4.049, 1.952, 10.898], [-3.298, 8.459, 10.898], [-13.065, 7.157, 10.898], [-10.31, 3.253, 10.898], [-9.559, 9.76, 10.898], [-16.571, 4.555, 10.898], [-13.816, 0.651, 10.898], [-9.016, 5.205, 9.555], [-6.261, 1.301, 9.555], [-5.51, 7.808, 9.555], [-15.277, 6.507, 9.555], [-12.522, 2.603, 9.555], [-11.771, 9.11, 9.555], [-2.755, 3.904, 9.555], [-18.032, 10.411, 9.555], [-8.181, 7.808, 9.555], [-5.426, 3.904, 9.555], [-4.675, 10.411, 9.555], [-14.442, 9.11, 9.555], [-11.688, 5.205, 9.555], [-8.933, 1.301, 9.555], [-1.92, 6.507, 9.555], [-15.194, 2.603, 9.555], [-10.394, 7.157, 8.222], [-7.639, 3.253, 8.222], [-6.887, 9.76, 8.222], [-16.655, 8.459, 8.222], [-13.9, 4.555, 8.222], [-11.145, 0.651, 8.222], [-4.132, 5.856, 8.222], [-1.378, 1.952, 8.222], [-9.559, 9.76, 8.222], [-6.804, 5.856, 8.222], [-4.049, 1.952, 8.222], [-13.816, 0.651, 8.222], [-13.065, 7.157, 8.222], [-10.31, 3.253, 8.222], [-3.298, 8.459, 8.222], [-16.571, 4.555, 8.222], [-11.771, 9.11, 7.016], [-9.016, 5.205, 7.016], [-6.261, 1.301, 7.016], [-18.032, 10.411, 7.016], [-15.277, 6.507, 7.016], [-12.522, 2.603, 7.016], [-5.51, 7.808, 7.016], [-2.755, 3.904, 7.016], [-8.933, 1.301, 7.016], [-8.181, 7.808, 7.016], [-5.426, 3.904, 7.016], [-15.194, 2.603, 7.016], [-14.442, 9.11, 7.016], [-11.688, 5.205, 7.016], [-4.675, 10.411, 7.016], [-1.92, 6.507, 7.016]]}}], "notes_on_the_results": {"notes": ["in the first cell, the atoms of the sheet's lowest plane lie from 1.00 to 2.57 Å over the contact's top plane, and the barriers are means over places that differ by up to 0.50 eV", "in the second cell, the atoms of the sheet's lowest plane lie from 1.00 to 2.53 Å over the contact's top plane, and the barriers are means over places that differ by up to 0.42 eV", "a bond in the sheet has changed by over 10%, so the barriers only say where the free sheet's edges would lie"]}, "run_times": ["starting structure from the learned potential PET-MAD, 2 runs (144 to 160 atoms): 132 to 220 s each on 16 vCPUs (AMD EPYC, Intel Xeon).", "r²SCAN+rVV10 relaxation in our DFT code, 2 runs (144 to 160 atoms): 4,090 to 4,471 s each on 60 vCPUs (AMD EPYC).", "r²SCAN+rVV10 single point in our DFT code, 2 runs (144 to 160 atoms): 234 to 375 s each on 60 vCPUs (AMD EPYC).", "r²SCAN+rVV10 single points on the whole and its two parts in our DFT code, 2 runs (144 to 160 atoms): 386 to 476 s each on 60 vCPUs (AMD EPYC)."]}